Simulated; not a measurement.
{"formula": "RhSbS", "space_group": "Pbca", "property": "Mössbauer parameters", "of": {"nucleus": "121Sb"}, "method": {"name": "r²SCAN", "program": "dft", "known_error": "In our tests its isomer shifts missed 16 measured ones by 0.5 mm/s on average, and its quadrupole couplings missed 83 measured ones of various elements, three of them Sb's, by 10% in the median."}, "notes": ["The parameters are for atoms at rest. Velocities are for the γ ray of 37.13 keV. The coupling is eQVzz, for the ground level's tabulated quadrupole moment Q of −543 mb (Stone, IAEA, INDC(NDS)-0833, 2021).", "The isomer shift is against InSb, from the density at the nucleus by a straight line that is fitted to the measured shifts of 16 sites. In our tests that line put InSb itself at +0.47 mm/s, and not at zero. How well it ranks similar crystals hasn't been tested.", "Spin–orbit coupling is left out, which can move the gradients at and beside Sb. In our tests it moved some heavy elements' by next to nothing, and Bi's in Bi₂Se₃ by over half."], "caution": "The crystal's structure or ground state is in some doubt; see the notes after the results.", "structure": {"cell": {"a": 6.073, "b": 6.154, "c": 12.158}, "sites": [["Rh", "8c", 0.0078, 0.1707, 0.1204], ["Sb", "8c", 0.1155, 0.0574, 0.3205], ["S", "8c", 0.1254, 0.6953, 0.5684]], "relaxed_in": "r²SCAN", "starting_structure": "a guess, made by putting other elements into another crystal's structure, and relaxing or resizing it with learned potentials"}, "values": {"sites": {"Sb": {"isomer_shift_mm_per_s": -0.2, "quadrupole_coupling_mm_per_s": -16.05, "Vzz_1e21_V_per_m2": 36.6, "asymmetry": 0.1, "Vzz_axis": "towards a neighbouring S"}}}, "ground_state": {"method": "r²SCAN", "program": "dft", "energy_above_hull_meV_per_atom": 7, "magnetic_order": "none"}, "notes_on_the_results": {"notes": ["By Löwdin's projections, Sb's valence shell holds 1.63 s and 3.02 p electrons, of which the p orbital along the axis of Vzz holds 0.77 electrons, and the two across it 1.13 each on average. These counts move charge from anions to cations, so they compare only between sites with like neighbours, and to about 0.03 electron. In our tests such counts followed large changes of a gradient, but not always those of about 10%. In a few test crystals an s electron was worth about −19 mm/s of shift, and a p electron +1.", "The remaining notes are on the crystal's structure and ground state.", "The crystal lies 7 meV per atom above another structure of this formula, one from the Materials Project in space group P2_13.", "Without spin–orbit coupling, a narrow gap in r²SCAN of a compound of Sb, Te, Hg or Tl can be too wide as well as too narrow."]}, "run_times": {"this_property": ["r²SCAN single point with electric field gradients (24 atoms, 100 k-points): 19 s on 16 vCPUs (Intel Xeon).", "r²SCAN single point (24 atoms, 100 k-points): 30 s on 16 vCPUs (Intel Xeon).", "Together these used 13 vCPU-minutes."]}}